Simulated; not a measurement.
{"formula": "FePdPt6", "space_group": "P4/mmm", "property": "magnetic moments under pressure", "method": {"name": "r²SCAN, from cells of slightly less and more volume with the shape and atoms relaxed, at 0 K", "program": "dft", "known_error": "In our tests of r²SCAN on three strongly magnetic metals, the net moment's fall with pressure was within 12% of the measured one in two of them, but three times too small in YFe₂, and in 29 crystals whose d ln m/d ln V was 1 or more, another meta-GGA found no magnetic order in half, and typically differed by a factor of two in the rest."}, "notes": ["The values leave out spin–orbit coupling.", "The remaining notes are on the crystal's structure and ground state.", "r²SCAN can give a metal moments that are too large, or that the real one lacks, and can choose the wrong order."], "structure": {"cell": {"a": 3.914, "c": 7.786}, "sites": [["Fe", "1a", 0, 0, 0], ["Pd", "1b", 0, 0, 0.5], ["Pt", "1c", 0.5, 0.5, 0], ["Pt", "1d", 0.5, 0.5, 0.5], ["Pt", "4i", 0, 0.5, 0.2418]], "relaxed_in": "r²SCAN", "starting_structure": "a calculated one from the Open Quantum Materials Database"}, "values": {"log_moment_slope_with_log_volume": 1.03, "hydrostatic_bulk_modulus_GPa": 247}, "ground_state": {"method": "r²SCAN", "program": "dft", "energy_above_hull_meV_per_atom": 0, "magnetic_order": "ferromagnetic"}, "notes_on_the_results": {"notes": ["With 2% less and more volume (steps of 0.02 in ln V), and the shape and atoms relaxed, in the same magnetic order, the pressure changes by +5.20 and −4.66 GPa, which is a bulk modulus of 247 GPa. Each 1% of volume changes a by 0.34% and c by 0.33%.", "The integral of the spin density's size, which is 0.73 μB per atom, changes by −1.99% when squeezed and by +2.12% when stretched, so d ln m/d ln V is 1.03. The net moment changes by −0.104 and +0.111 μB per formula unit."]}, "run_times": {"this_property": ["r²SCAN relaxation in a fixed cell, 5 runs (8 atoms, 810 k-points, spin-polarised): from 12 s (1 step) to 21 s (3 steps) on 16 vCPUs (AMD EPYC), summing to 84 s."]}}